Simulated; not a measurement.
{"material": "amorphous Si₀.₇Zn₀.₃O₁.₇ on monolayer WS₂", "family": "amorphous insulators on monolayer channels", "design": {"channel": "WS2", "host": "Si", "guest": "Zn", "share": 0.3, "nitrogen": 0}, "what": "one periodic stack of amorphous Si₀.₇Zn₀.₃O₁.₇ and monolayer WS₂, with two interfaces", "formula": "W12Zn15H8O89S24Si35", "method": "A stack is periodic, with one perfect trigonal prismatic sheet of 12 formula units between the two faces of a film of the insulator. The film was melted and quenched alone by the learned potential PET-MAD, with every mass set to 25 u, and four hydrogens on each face, which extra anions balance (two H₂O in an oxide). Restraints kept it within 21 Å, the anions apart, and each hydrogen on an anion near its face. That potential, with D3's dispersion, laid the sheet on the film and set the stack's height. Then r²SCAN+rVV10 relaxed its atoms for up to about eight steps at Γ, and r²SCAN at one other k-point lined up the sheet and the film's middle by the potentials at their atoms. The insulator's edges are medians over 6 cells of the glass alone, which PET-MAD quenched and r²SCAN relaxed. They are from PBE0 with 1/ε∞ of exact exchange, in one snapshot of PET-MAD's zero-point and 300 K vibrations. The sheet is cut from the 2H crystal, as r²SCAN+rVV10 relaxes that. Its edges are the free sheet's in HSE06, each moved as spin–orbit coupling moves r²SCAN's. The code is our DFT code, but for the crystal, the spin–orbit shifts and the glass's ε∞, which are VASP's.", "check_against_measurements": {"summary": "This method failed its check, against 20 barriers for holes by photoemission on MoS₂ and WS₂ of one or more layers. A change of insulator was 1.31 eV off (root mean square), where 0.5 was allowed and predicting no change gives 1.28. The values were 1.0 eV off, and the worst, one each of TiO₂ and ZnO, 2.5 eV. Three changes of channel on silica were 0.95 eV off, against 0.57. Six conduction edges by internal photoemission were from 0.4 eV too low to 1.4 eV too high. These figures are from before hydrogen was tethered to the anions in the melt. The channel's gap, which the barrier for electrons subtracts, is unchecked, as are the density, the permittivity and the bonds.", "properties": {}}, "caveats": ["The barriers rest on the dipoles of the film's faces, which the potential and the assumed amount of hydrogen set, and the standard errors leave that out. The potential feels no long-range field, and nothing keeps a film unpolarised. So a stack's barriers are for the film's middle, between faces whose own can differ by 2 eV. An insulator that is grown on a sheet may meet it quite differently, and its screening of the sheet's gap isn't included.", "A stack has a gap if r²SCAN gives it over 0.3 eV at its one k-point. The others are averaged in, and the mean is unsound if they are the majority.", "By our own rule, a cell is partly crystallised if its cations' strongest Bragg peak is over half a perfect crystal's. Glassy ones have 0.15 to 0.4 of it, and some lie between.", "The hybrid's gaps of these glasses can miss those of real films by about 2 eV either way. Silica's is 9.9 eV against a measured 8.9 (Afanas'ev and Stesmans, 2000).", "The quick quench leaves defects in some films, such as molecules of water, or silicon with under four anions."], "against_photoemission": "This very pair wasn't compared. In the check's SiO₂ on monolayer WS₂, the barrier for holes is 0.97 eV above one group's measured value. In the check's SiO₂ on multilayer WS₂, the insulator's conduction edge over the channel's valence edge is 0.59 eV above one group's measured value, and the barrier for holes is 0.85 eV above one group's measured value. This design may miss by another amount.", "this_stack": {"electron_barrier_ev": 2.1, "hole_barrier_ev": 3.411, "r2scan_gap_at_one_k_point_ev": 2.368}, "mean_of_all_stacks": {"electron_barrier_ev": 1.746, "hole_barrier_ev": 3.765, "percent_with_a_gap": 100.0}, "partly_crystallised": false, "strongest_bragg_peak_of_the_cations": 0.193, "closest_pair_across_without_hydrogen": {"atoms": "S–Zn", "angstrom": 2.44}, "hydrogens_on_no_anion": 0, "oxygens_with_two_or_more_hydrogens": 1, "silicons_with_under_four_anions": 0, "quench_ps": 14.4, "structure_from_learned_potential": {"lattice_angstrom": [[10.97, 0.0, 0.0], [-5.485, 9.5, 0.0], [0.0, 0.0, 27.911]], "sites_fractional": [["W", 0.1529, 0.659, 0.0538], ["S", 0.8194, 0.3251, 0.9987], ["S", 0.8213, 0.3261, 0.111], ["W", 0.3196, 0.9917, 0.0541], ["S", 0.9863, 0.6587, 0.9978], ["S", 0.9868, 0.6596, 0.1098], ["W", 0.1534, 0.1592, 0.0525], ["S", 0.8224, 0.8276, 0.9982], ["S", 0.8209, 0.8265, 0.1099], ["W", 0.3208, 0.4945, 0.0522], ["S", 0.9858, 0.1598, 0.998], ["S", 0.9892, 0.1605, 0.1097], ["W", 0.4877, 0.8268, 0.0542], ["S", 0.1522, 0.4929, 0.9976], ["S", 0.1556, 0.4935, 0.1094], ["W", 0.4871, 0.3273, 0.0528], ["S", 0.1553, 0.9914, 0.9981], ["S", 0.1534, 0.994, 0.1096], ["W", 0.6544, 0.6602, 0.0536], ["S", 0.3202, 0.3261, 0.9961], ["S", 0.3194, 0.328, 0.1066], ["W", 0.8211, 0.9934, 0.0542], ["S", 0.4894, 0.6625, 0.9972], ["S", 0.4861, 0.659, 0.1092], ["W", 0.654, 0.1598, 0.0551], ["S", 0.321, 0.8261, 0.9983], ["S", 0.3198, 0.8256, 0.1098], ["W", 0.8201, 0.4923, 0.0543], ["S", 0.488, 0.1587, 0.9983], ["S", 0.4827, 0.1596, 0.1098], ["W", 0.9874, 0.8255, 0.0538], ["S", 0.6553, 0.4938, 0.9976], ["S", 0.652, 0.4926, 0.1096], ["W", 0.9871, 0.3265, 0.0541], ["S", 0.6548, 0.9946, 0.9986], ["S", 0.6539, 0.9924, 0.1106], ["O", 0.4872, 0.9349, 0.7303], ["Si", 0.0867, 0.3312, 0.3623], ["Si", 0.6823, 0.8822, 0.4475], ["O", 0.6712, 0.9491, 0.64], ["O", 0.5945, 0.668, 0.8231], ["O", 0.5501, 0.7563, 0.4713], ["O", 0.9006, 0.5332, 0.6476], ["Zn", 0.4098, 0.1921, 0.2008], ["Si", 0.565, 0.792, 0.3565], ["Si", 0.9555, 0.5711, 0.591], ["Zn", 0.3095, 0.6662, 0.6396], ["O", 0.6907, 0.028, 0.5472], ["Si", 0.2104, 0.8607, 0.6077], ["O", 0.9688, 0.9322, 0.7204], ["O", 0.3641, 0.2527, 0.7658], ["O", 0.1142, 0.9801, 0.3191], ["Zn", 0.0482, 0.5772, 0.6991], ["Si", 0.3591, 0.7857, 0.7497], ["O", 0.1347, 0.9036, 0.6499], ["O", 0.4454, 0.3596, 0.3605], ["O", 0.473, 0.6355, 0.6398], ["O", 0.0527, 0.2138, 0.6516], ["O", 0.2358, 0.8493, 0.2971], ["O", 0.762, 0.6792, 0.6645], ["Si", 0.5079, 0.2551, 0.3524], ["Si", 0.048, 0.1675, 0.5965], ["O", 0.1425, 0.3784, 0.2289], ["O", 0.2491, 0.7097, 0.7069], ["Si", 0.2642, 0.0109, 0.2885], ["Zn", 0.3926, 0.0828, 0.4598], ["O", 0.3852, 0.4559, 0.2797], ["Si", 0.745, 0.7694, 0.8479], ["O", 0.4553, 0.8365, 0.2082], ["O", 0.2797, 0.4145, 0.457], ["O", 0.7215, 0.0625, 0.241], ["O", 0.9784, 0.6494, 0.3086], ["O", 0.1095, 0.4916, 0.4974], ["Si", 0.049, 0.0877, 0.3125], ["O", 0.4316, 0.1853, 0.5958], ["Zn", 0.3777, 0.4038, 0.5077], ["Si", 0.9445, 0.0009, 0.7695], ["O", 0.5076, 0.6268, 0.3536], ["O", 0.0387, 0.023, 0.9142], ["O", 0.1624, 0.6019, 0.2629], ["O", 0.05, 0.168, 0.3615], ["O", 0.2268, 0.8352, 0.8899], ["O", 0.7033, 0.8578, 0.3919], ["Si", 0.8689, 0.6018, 0.8327], ["O", 0.2155, 0.8547, 0.4003], ["Si", 0.1074, 0.357, 0.6829], ["O", 0.0074, 0.7225, 0.721], ["O", 0.3532, 0.8656, 0.6237], ["O", 0.8596, 0.8848, 0.8111], ["O", 0.8782, 0.0998, 0.7583], ["O", 0.4155, 0.6804, 0.7651], ["O", 0.0673, 0.7602, 0.2195], ["O", 0.2939, 0.8068, 0.7993], ["O", 0.8349, 0.6126, 0.5786], ["Si", 0.4979, 0.2636, 0.646], ["Si", 0.247, 0.0969, 0.7831], ["O", 0.9906, 0.3355, 0.8116], ["O", 0.6159, 0.8588, 0.304], ["Si", 0.7465, 0.0198, 0.2936], ["O", 0.6641, 0.3388, 0.3323], ["O", 0.9936, 0.3436, 0.9052], ["O", 0.0491, 0.3803, 0.4117], ["O", 0.2252, 0.9903, 0.7382], ["O", 0.4848, 0.4982, 0.5592], ["Si", 0.1824, 0.4808, 0.448], ["O", 0.8782, 0.473, 0.8591], ["O", 0.232, 0.9543, 0.56], ["O", 0.2304, 0.371, 0.7185], ["Zn", 0.5808, 0.1326, 0.742], ["O", 0.1503, 0.58, 0.8553], ["Zn", 0.6364, 0.1026, 0.3869], ["Si", 0.2633, 0.3385, 0.2444], ["O", 0.7304, 0.8632, 0.8906], ["O", 0.4582, 0.8456, 0.3788], ["Zn", 0.7406, 0.23, 0.2228], ["O", 0.0597, 0.29, 0.5612], ["O", 0.9024, 0.0207, 0.5878], ["O", 0.3778, 0.6733, 0.5623], ["O", 0.3493, 0.1854, 0.5055], ["O", 0.1379, 0.4883, 0.6497], ["O", 0.1135, 0.6983, 0.5891], ["O", 0.1695, 0.1999, 0.2777], ["O", 0.5018, 0.5079, 0.741], ["Si", 0.4017, 0.4677, 0.3375], ["O", 0.5082, 0.1722, 0.4022], ["Zn", 0.4238, 0.7894, 0.5105], ["Zn", 0.8303, 0.4512, 0.3031], ["O", 0.4009, 0.1291, 0.3158], ["O", 0.2527, 0.4339, 0.358], ["Si", 0.7754, 0.0837, 0.4967], ["O", 0.0344, 0.7281, 0.8254], ["Si", 0.18, 0.7361, 0.8409], ["Si", 0.7663, 0.5633, 0.6325], ["Zn", 0.5193, 0.9826, 0.6592], ["Si", 0.2995, 0.1239, 0.5597], ["O", 0.3369, 0.3143, 0.2004], ["O", 0.1006, 0.0991, 0.7913], ["Si", 0.3711, 0.3595, 0.7245], ["Si", 0.0005, 0.4306, 0.8572], ["O", 0.2924, 0.056, 0.8316], ["O", 0.5419, 0.1661, 0.6763], ["O", 0.2695, 0.0313, 0.2323], ["Si", 0.7312, 0.9423, 0.5877], ["Zn", 0.0804, 0.7952, 0.355], ["O", 0.3843, 0.9002, 0.4666], ["Si", 0.4985, 0.6389, 0.5813], ["O", 0.892, 0.0083, 0.2919], ["Si", 0.0582, 0.4325, 0.2613], ["O", 0.2582, 0.6413, 0.4274], ["O", 0.611, 0.2908, 0.2095], ["Zn", 0.6456, 0.7716, 0.6715], ["O", 0.826, 0.9706, 0.4805], ["Zn", 0.1592, 0.9946, 0.8785], ["O", 0.7508, 0.1192, 0.3365], ["O", 0.0204, 0.3668, 0.3156], ["O", 0.9244, 0.4319, 0.5634], ["O", 0.8056, 0.6729, 0.8701], ["Si", 0.1092, 0.7136, 0.2684], ["Si", 0.325, 0.8066, 0.417], ["O", 0.3906, 0.298, 0.6744], ["Si", 0.0882, 0.8855, 0.7065], ["Si", 0.893, 0.2545, 0.7655], ["Zn", 0.8076, 0.6774, 0.7329], ["O", 0.6664, 0.0351, 0.4499], ["Si", 0.5471, 0.6567, 0.7675], ["O", 0.7818, 0.5595, 0.7847], ["O", 0.9043, 0.4046, 0.2441], ["O", 0.6313, 0.4125, 0.6334], ["Si", 0.9963, 0.3673, 0.5302], ["O", 0.7468, 0.2482, 0.7702], ["O", 0.6593, 0.7777, 0.5728], ["O", 0.8759, 0.2488, 0.4957], ["O", 0.9828, 0.3516, 0.7184], ["O", 0.6819, 0.7723, 0.738], ["O", 0.1837, 0.1579, 0.5811], ["H", 0.6505, 0.3758, 0.1906], ["H", 0.5477, 0.9089, 0.219], ["H", 0.1337, 0.859, 0.2116], ["H", 0.4217, 0.7687, 0.2338], ["H", 0.6689, 0.8118, 0.9168], ["H", 0.2483, 0.8026, 0.9192], ["H", 0.0067, 0.2637, 0.9009], ["H", 0.9418, 0.9708, 0.9038]]}, "structure_after_r2scan": {"lattice_angstrom": [[10.97, 0.0, 0.0], [-5.485, 9.5, 0.0], [0.0, 0.0, 27.911]], "sites_fractional": [["W", 0.0761, 0.6255, 0.0588], ["S", 0.7438, 0.2924, 0.0016], ["S", 0.7466, 0.2916, 0.114], ["W", 0.2416, 0.9576, 0.0586], ["S", 0.9099, 0.6254, 0.0021], ["S", 0.9088, 0.6243, 0.115], ["W", 0.0762, 0.1249, 0.0569], ["S", 0.7428, 0.7912, 0.0026], ["S", 0.7431, 0.793, 0.1147], ["W", 0.2432, 0.4596, 0.0575], ["S", 0.9098, 0.1252, 0.0009], ["S", 0.9115, 0.1262, 0.1138], ["W", 0.411, 0.793, 0.0586], ["S", 0.0774, 0.4615, 0.0019], ["S", 0.0771, 0.4586, 0.1143], ["W", 0.4088, 0.2934, 0.0576], ["S", 0.0754, 0.9556, 0.0023], ["S", 0.0759, 0.9597, 0.1146], ["W", 0.5763, 0.6254, 0.0586], ["S", 0.243, 0.2928, 0.0006], ["S", 0.2398, 0.2916, 0.1125], ["W", 0.7438, 0.9597, 0.058], ["S", 0.4114, 0.627, 0.0019], ["S", 0.409, 0.625, 0.1147], ["W", 0.5781, 0.1257, 0.0581], ["S", 0.2431, 0.7918, 0.0027], ["S", 0.2438, 0.7919, 0.1149], ["W", 0.7435, 0.4586, 0.0582], ["S", 0.4091, 0.1249, 0.0022], ["S", 0.4096, 0.1265, 0.1136], ["W", 0.9097, 0.7912, 0.0588], ["S", 0.5772, 0.4598, 0.0019], ["S", 0.576, 0.4582, 0.1143], ["W", 0.9116, 0.2925, 0.0573], ["S", 0.5768, 0.9591, 0.0018], ["S", 0.5783, 0.9599, 0.1145], ["O", 0.5053, 0.9557, 0.7302], ["Si", 0.103, 0.3351, 0.3621], ["Si", 0.7004, 0.8912, 0.4469], ["O", 0.6879, 0.9583, 0.6402], ["O", 0.6299, 0.7022, 0.8248], ["O", 0.5707, 0.7641, 0.4712], ["O", 0.9254, 0.5445, 0.6441], ["Zn", 0.4036, 0.1779, 0.1982], ["Si", 0.5822, 0.7952, 0.356], ["Si", 0.9812, 0.5894, 0.5879], ["Zn", 0.3332, 0.6828, 0.6402], ["O", 0.7162, 0.0422, 0.5474], ["Si", 0.2339, 0.8732, 0.6054], ["O", 0.9945, 0.9475, 0.7166], ["O", 0.399, 0.2567, 0.7567], ["O", 0.1223, 0.9794, 0.32], ["Zn", 0.0709, 0.5862, 0.6971], ["Si", 0.3822, 0.8036, 0.7497], ["O", 0.153, 0.9112, 0.6467], ["O", 0.4606, 0.3609, 0.3561], ["O", 0.4929, 0.6481, 0.6394], ["O", 0.0843, 0.2257, 0.6511], ["O", 0.2387, 0.8443, 0.2951], ["O", 0.7645, 0.6674, 0.6645], ["Si", 0.516, 0.25, 0.3502], ["Si", 0.0635, 0.1748, 0.5961], ["O", 0.1512, 0.3719, 0.2285], ["O", 0.2715, 0.7227, 0.7071], ["Si", 0.268, 0.0067, 0.2877], ["Zn", 0.4098, 0.087, 0.4599], ["O", 0.3968, 0.4676, 0.2786], ["Si", 0.7862, 0.7947, 0.8474], ["O", 0.4412, 0.8514, 0.2137], ["O", 0.2995, 0.4142, 0.4568], ["O", 0.7292, 0.0602, 0.2397], ["O", 0.9848, 0.6408, 0.3073], ["O", 0.1334, 0.4941, 0.4975], ["Si", 0.064, 0.0923, 0.3125], ["O", 0.4369, 0.1902, 0.5978], ["Zn", 0.4025, 0.4124, 0.5074], ["Si", 0.9777, 0.0177, 0.7667], ["O", 0.5256, 0.6295, 0.3541], ["O", 0.0993, 0.0831, 0.9086], ["O", 0.1686, 0.5988, 0.2591], ["O", 0.0625, 0.1708, 0.3617], ["O", 0.2381, 0.8512, 0.8877], ["O", 0.7204, 0.8641, 0.3915], ["Si", 0.8883, 0.6063, 0.8313], ["O", 0.2248, 0.845, 0.3979], ["Si", 0.1362, 0.3697, 0.6818], ["O", 0.0222, 0.7284, 0.7173], ["O", 0.3776, 0.8819, 0.6223], ["O", 0.8996, 0.9004, 0.8083], ["O", 0.9089, 0.1154, 0.758], ["O", 0.4482, 0.706, 0.7641], ["O", 0.0647, 0.7524, 0.2182], ["O", 0.3163, 0.8169, 0.8002], ["O", 0.8663, 0.6397, 0.5775], ["Si", 0.5261, 0.2833, 0.643], ["Si", 0.2781, 0.1068, 0.7774], ["O", 0.0196, 0.3571, 0.8088], ["O", 0.6342, 0.8598, 0.3034], ["Si", 0.7607, 0.022, 0.2921], ["O", 0.6748, 0.3274, 0.3322], ["O", 0.0111, 0.3424, 0.9025], ["O", 0.0685, 0.3854, 0.4119], ["O", 0.246, 0.991, 0.735], ["O", 0.5061, 0.5097, 0.5591], ["Si", 0.2039, 0.4828, 0.4478], ["O", 0.8984, 0.4801, 0.8592], ["O", 0.2503, 0.9645, 0.5574], ["O", 0.2592, 0.3834, 0.7176], ["Zn", 0.5997, 0.1554, 0.7421], ["O", 0.1713, 0.5924, 0.8584], ["Zn", 0.6505, 0.1081, 0.3851], ["Si", 0.2785, 0.3422, 0.2445], ["O", 0.789, 0.8982, 0.8899], ["O", 0.474, 0.8476, 0.3775], ["Zn", 0.7413, 0.2248, 0.2209], ["O", 0.0545, 0.2903, 0.563], ["O", 0.9207, 0.0242, 0.5905], ["O", 0.3966, 0.683, 0.5616], ["O", 0.3762, 0.1978, 0.5049], ["O", 0.1655, 0.5006, 0.6486], ["O", 0.1418, 0.7104, 0.5865], ["O", 0.1921, 0.2069, 0.2803], ["O", 0.5228, 0.5219, 0.7488], ["Si", 0.4172, 0.4724, 0.3362], ["O", 0.5151, 0.1689, 0.4006], ["Zn", 0.4373, 0.7908, 0.508], ["Zn", 0.8404, 0.4416, 0.3028], ["O", 0.4082, 0.1229, 0.3142], ["O", 0.2696, 0.4359, 0.3587], ["Si", 0.793, 0.0945, 0.4955], ["O", 0.0528, 0.727, 0.8197], ["Si", 0.1978, 0.745, 0.8402], ["Si", 0.788, 0.57, 0.6289], ["Zn", 0.5401, 0.9994, 0.6598], ["Si", 0.3156, 0.1336, 0.558], ["O", 0.3567, 0.3205, 0.2013], ["O", 0.137, 0.1179, 0.7859], ["Si", 0.4049, 0.3808, 0.7234], ["Si", 0.023, 0.4401, 0.8572], ["O", 0.3297, 0.0729, 0.826], ["O", 0.5641, 0.1851, 0.6756], ["O", 0.2611, 0.0252, 0.2319], ["Si", 0.7502, 0.9526, 0.5881], ["Zn", 0.0882, 0.7891, 0.3533], ["O", 0.3981, 0.9035, 0.4646], ["Si", 0.5175, 0.65, 0.5811], ["O", 0.9102, 0.0183, 0.2894], ["Si", 0.0673, 0.4287, 0.2598], ["O", 0.283, 0.6442, 0.4283], ["O", 0.6032, 0.2765, 0.2135], ["Zn", 0.6657, 0.7799, 0.6714], ["O", 0.8458, 0.9834, 0.4789], ["Zn", 0.206, 0.031, 0.8752], ["O", 0.7659, 0.1207, 0.3355], ["O", 0.0376, 0.3719, 0.3154], ["O", 0.9409, 0.4517, 0.5577], ["O", 0.836, 0.6882, 0.8684], ["Si", 0.113, 0.7082, 0.2663], ["Si", 0.34, 0.807, 0.4154], ["O", 0.4451, 0.3505, 0.6709], ["Si", 0.1065, 0.8921, 0.7035], ["Si", 0.92, 0.269, 0.764], ["Zn", 0.8241, 0.6784, 0.7322], ["O", 0.6806, 0.0414, 0.4493], ["Si", 0.5766, 0.6787, 0.7696], ["O", 0.7954, 0.5608, 0.7843], ["O", 0.9108, 0.3949, 0.2435], ["O", 0.6649, 0.4128, 0.6205], ["Si", 0.0085, 0.3754, 0.5286], ["O", 0.7723, 0.2594, 0.7681], ["O", 0.6782, 0.7888, 0.5725], ["O", 0.8891, 0.2604, 0.4927], ["O", 0.0094, 0.3635, 0.7163], ["O", 0.7104, 0.7838, 0.7372], ["O", 0.1971, 0.1706, 0.5743], ["H", 0.6397, 0.3718, 0.2023], ["H", 0.5398, 0.9091, 0.2225], ["H", 0.1267, 0.8524, 0.2105], ["H", 0.4066, 0.7683, 0.2333], ["H", 0.734, 0.8543, 0.9182], ["H", 0.2326, 0.8105, 0.919], ["H", 0.0366, 0.2705, 0.8977], ["H", 0.0002, 0.0135, 0.9062]]}, "definitions": "The barrier for holes is the channel's valence edge less the insulator's, and that for electrons is the insulator's conduction edge less the channel's. By our own rule, the glass's valence edge passes over one filled level for every 20 anions, which in oxides usually puts it 0.2 to 0.7 eV under the highest, and with nitrogen can put it further. Its conduction edge passes over up to as many empty levels that are spread over fewer than ten atoms.", "run_times": ["r²SCAN and HSE06 on the channel in our DFT code, 2 runs (3 to 12 atoms): 22 to 28 s each on 16 vCPUs (AMD EPYC, Intel Xeon).", "melt, quench and vibrations of the glass with PET-MAD, 6 runs (119 atoms): 2,493 to 3,565 s each on 4 vCPUs (AMD EPYC).", "r²SCAN relaxation of the glass in our DFT code, 6 runs (119 atoms): 314 to 859 s each on 16 vCPUs (AMD EPYC).", "levels of the glass in our DFT code, once with HSE06 and twice with dielectric-dependent PBE0, 6 runs (119 atoms): 268 to 503 s each on 16 vCPUs (AMD EPYC, Intel Xeon).", "melt and quench of the film with PET-MAD, 16 runs (147 atoms): 1,758 to 3,210 s each on 4 vCPUs (AMD EPYC).", "relaxation of the sheet on the film with PET-MAD and D3, 16 runs (183 atoms): 460 to 771 s each on 4 vCPUs (AMD EPYC).", "r²SCAN+rVV10 relaxation of the stack in our DFT code, 16 runs (183 atoms): 66 to 204 s each on 16 vCPUs (AMD EPYC, Intel Xeon)."]}